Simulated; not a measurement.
{"property": "migration barrier of a dopant or an impurity", "host": "C", "host_structure": "diamond-cubic", "guest": "Fe", "defect": "interstitial Fe", "charge": 1, "unpaired_electrons": 1, "choice_of_charge": "A rough first look in r²SCAN tried the charges +3, +2, +1 and 0, and set aside +3, for which it had no lowest form that held its carriers. This one was taken as the lowest of the rest over part of the gap. It needn't be the stable one at a given Fermi level.", "definition": "The highest point of the lowest path that was found on which the guest can travel without end in at least one direction, counted from the defect's lowest form (a form is a relaxed local minimum), at a fixed charge and spin. As for diffusion in equilibrium, the path needn't pass through that form, though a guest that starts there has to get out of it first. The guest may take a host atom's site while that atom stays beside it (within 3.3 Å for the lowest form, unless the path has a lower one, and about 4.7 Å on the way, or 0.3 Å more in the larger cell). It leaves out the energy to form the defect, and any trapping at others.", "method": "Plane-wave PAW DFT in our DFT code, on the host's r²SCAN lattice, with the supercell fixed and all atoms free. Forms were relaxed from many starts and joined by climbing-image elastic bands, in r²SCAN at 420 eV, in 128 sites with one mean-value k-point. The search then went on from its low forms and hops in 432 sites with the Γ point. In all it took 138 relaxations and 109 bands in r²SCAN. r²SCAN's barrier is from single points on the deciding structures, at 520 eV with one mean-value k-point. HSE06's adds to each of those the change from r²SCAN to HSE06 in the 128-site cell, where both relaxed the forms and the bands. HSE06 had no search of its own. The number of unpaired electrons was held, and a path on which it changes could be lower. A charged cell has a uniform background, and no correction, which would nearly cancel in a barrier. There is no zero-point, thermal, spin–orbit or added dispersion term.", "known_errors": "Against measured barriers of interstitials, r²SCAN missed 13 in covalent semiconductors, mostly silicon, by 0.11 eV on average (at worst 0.75 too low); 5 of H, Li and He in TiO₂, SnO₂ and In₂O₃ by 0.42 eV on average (at worst 1.15 too low); and 10 loosely measured ones, most in nitrides, by 0.43 eV on average (at worst 1.15 too low). HSE06 did about as well. None was of a halogen or in HfO₂, ZrO₂ or Al₂O₃, and a measured barrier can include trapping or be along a harder direction. The search can miss a lower form or path. A second one, with other random starts and twice the effort, moved 3 of 97 barriers by over 0.1 eV. VASP, on the same structures, came within 0.02 eV of 18 r²SCAN barriers of closed-shell defects in hosts with a gap, on average, and 0.11 at worst.", "migration_barrier_eV": {"r2SCAN": 1.41, "HSE06": 1.13}, "r2SCAN_barrier_is_for_travel": "in all three dimensions", "directions": {"about": "These are r²SCAN's as relaxed, and those by extent count from form A. Directions and planes are in the conventional cell, and stand for their equivalents, which together may span more dimensions than one path does. All but the lowest had a lighter search, and so are upper bounds.", "r2SCAN_barriers_by_extent_of_travel_eV": {"in all three dimensions": 1.39}}, "path": {"about": "Structures and energies here are r²SCAN's as relaxed, before the final single points, and energies count from form A. A letter stands for all of a form's copies by symmetry, and a hop may be taken either way. Up to five of the lowest forms are listed, with those on the path. Other atoms than those named may lie well off their sites.", "forms": {"A": {"r2SCAN_energy_eV": 0.0, "is": "Fe between the sites. Nearest to the guest are 10 C at 1.75 to 2.04 Å."}, "B": {"r2SCAN_energy_eV": 0.17, "is": "Fe between the sites. Nearest to the guest are 9 C at 1.61 to 2.07 Å."}, "C": {"r2SCAN_energy_eV": 0.54, "is": "Fe on a site of C, with a displaced C atom 1.6 Å from it. Nearest to the guest are 5 C at 1.65 to 1.86 Å."}, "D": {"r2SCAN_energy_eV": 1.51, "is": "Fe on a site of C, with a displaced C atom 1.9 Å from it. Nearest to the guest are 5 C at 1.73 to 1.87 Å."}}, "hops": [{"hop": 1, "between": ["A", "A"], "largest_moves": "Fe by 1.7 Å", "r2SCAN_energies_along_it_eV": [0.0, 0.1, 0.62, 1.39, 0.83, 0.24, 0.0], "is_the_highest": true, "its_moments_or_occupations_change_on_the_way": true}], "a_sequence_of_hops_that_repeats": [1], "at_the_highest_saddle": "Nearest to the guest are 6 C at 1.60 to 1.95 Å."}, "r2SCAN_as_relaxed_by_sites_in_the_supercell_eV": {"128": 1.37, "432": 1.39, "128, for the larger cell's form and saddle": 1.47}, "structures": {"about": "The cells are the host's r²SCAN ones. The atoms are those within 4.5 Å of the guest, in Å from it, as r²SCAN relaxed them. The saddle needn't lie beside the lowest form.", "space_group": "Fd-3m (227)", "conventional_cell_ang": [[3.56, 0.0, 0.0], [0.0, 3.56, 0.0], [0.0, 0.0, 3.56]], "supercell_ang": [[0.0, 10.68, 10.68], [10.68, 0.0, 10.68], [10.68, 10.68, 0.0]], "lowest_form": ["Fe 0.00 0.00 0.00", "C 0.80 -1.10 -1.10", "C -1.08 1.21 -0.66", "C -1.08 -0.66 1.21", "C 0.93 1.13 1.13", "C 0.05 -0.10 -1.85", "C 0.05 -1.85 -0.10", "C 1.83 0.26 0.26", "C -1.93 0.17 0.17", "C -0.07 2.03 0.16", "C -0.07 0.16 2.03", "C 0.86 0.97 -2.57", "C 0.86 -2.57 0.97", "C -0.97 -0.81 -2.61", "C -0.97 -2.61 -0.81", "C 2.63 1.03 -0.75", "C 2.63 -0.75 1.03", "C -2.73 -0.76 -0.76", "C -1.84 -1.67 -1.67", "C 1.72 1.89 -1.64", "C 1.72 -1.64 1.89", "C 0.84 2.82 -0.76", "C 0.84 -0.76 2.82", "C 1.86 -1.74 -1.74", "C -2.77 1.06 1.06", "C -1.85 1.93 -1.67", "C -1.85 -1.67 1.93", "C -0.95 2.86 1.07", "C -0.95 1.07 2.86", "C -1.84 1.94 1.94", "C 1.76 1.98 1.98", "C 0.86 -2.61 -2.61", "C 2.67 -0.78 -2.58", "C 2.67 -2.58 -0.78", "C -2.72 1.01 -2.55", "C -2.72 -2.55 1.01", "C -0.05 -1.70 -3.49", "C -0.05 -3.49 -1.70", "C 3.52 0.12 -1.65", "C 3.52 -1.65 0.12", "C 1.76 0.11 -3.47", "C 1.76 -3.47 0.11", "C -0.93 2.80 -2.55", "C -0.93 -2.55 2.80", "C -1.84 0.11 -3.45", "C -0.05 1.88 -3.43", "C -1.84 -3.45 0.12", "C -0.05 -3.43 1.89", "C -3.62 0.13 -1.65", "C -3.62 -1.66 0.13", "C 2.64 2.83 1.03", "C 2.64 1.03 2.83", "C -2.74 2.83 -0.75", "C -2.74 -0.75 2.83", "C 3.53 1.93 0.14", "C 3.53 0.14 1.93", "C -0.05 3.70 -1.66", "C -0.05 -1.66 3.70", "C 1.74 3.70 0.13", "C 1.74 0.13 3.70", "C 0.85 2.84 2.84", "C -3.63 1.93 0.14", "C -3.63 0.14 1.93", "C -1.84 3.71 0.14", "C -1.84 0.14 3.72", "C -0.05 3.72 1.94", "C -0.05 1.94 3.72", "C 0.85 -0.78 -4.35", "C 0.85 -4.35 -0.78"], "highest_saddle": ["Fe 0.00 0.00 0.00", "C 0.14 -0.51 1.51", "C 1.51 0.51 0.14", "C 0.08 1.54 -0.87", "C -0.87 -1.54 0.08", "C -0.74 0.51 -1.73", "C -1.73 -0.51 -0.74", "C -0.75 0.45 2.10", "C 2.10 -0.45 -0.75", "C -1.61 1.32 1.07", "C 1.07 -1.32 -1.61", "C -0.75 2.29 0.15", "C 0.15 -2.29 -0.75", "C 0.18 -0.43 -2.53", "C -2.53 0.43 0.18", "C 1.09 -1.39 2.08", "C 2.08 1.39 1.09", "C 1.09 2.28 -1.65", "C -1.65 -2.28 1.09", "C 1.08 2.22 1.95", "C 1.95 -2.22 1.08", "C 0.19 1.35 2.89", "C 2.89 -1.35 0.19", "C 0.18 3.12 1.05", "C 1.05 -3.12 0.18", "C -1.65 1.36 -2.54", "C -2.54 -1.36 -1.65", "C -1.65 -0.46 2.92", "C 2.92 0.45 -1.65", "C 1.97 1.34 -2.51", "C -2.51 -1.34 1.97", "C 1.99 -0.44 2.90", "C 2.90 0.44 1.99", "C 1.08 0.45 -3.41", "C -3.41 -0.45 1.08", "C -1.64 3.15 -0.72", "C -0.72 -3.15 -1.64", "C 2.92 2.27 0.17", "C 0.17 -2.27 2.92", "C -3.40 1.34 -0.72", "C -0.72 -1.34 -3.40", "C -2.52 2.24 -1.61", "C -1.61 -2.24 -2.52", "C 1.98 3.14 -0.72", "C -0.72 -3.14 1.98", "C -2.50 2.22 1.96", "C 1.96 -2.22 -2.50", "C 3.77 -0.45 1.08", "C 1.08 0.45 3.77", "C 0.18 3.15 -2.53", "C -2.53 -3.15 0.18", "C 3.78 1.35 -0.73", "C -0.73 -1.35 3.78", "C -0.72 2.24 -3.41", "C -3.41 -2.24 -0.72", "C 1.07 4.01 0.17", "C 0.17 -4.01 1.07", "C -2.52 0.45 -3.41", "C -3.41 -0.45 -2.52", "C -0.72 4.02 -1.61", "C -1.61 -4.02 -0.72", "C -0.71 2.24 3.76", "C 3.76 -2.24 -0.71", "C 0.18 1.34 -4.29", "C -4.29 -1.34 0.18"]}, "warnings_in_any_run_including_those_set_aside": {"cutoff_below_recommended": "The cutoff of 420 eV is below the recommended 500 eV.", "changed_orbitals": "An atom's p, d or f electrons moved to other orbitals or atoms between two SCF runs.", "lost_moment": "An atom or the cell lost its initial magnetic moment.", "changed_spin": "The magnetic moment of an atom or the cell changed by 0.5 Bohr magnetons between two SCF runs.", "neb_end_point": "The first end point is at least 0.025 eV higher than another geometry on the same side of the energy maximum, so the barrier from this end point is underestimated.", "neb_electronic_states": "The barrier may be based on energies from two different electronic states.", "barrier_in_doubt": "Irregular forces or failed SCFs left it unclear whether the highest-energy image is a first-order saddle point."}, "run_times": ["a first look at one charge, with several r²SCAN relaxations side by side, in our DFT code (129 atoms): 224 s on 16 vCPUs (AMD EPYC).", "a stretch of the search, which is many r²SCAN relaxations and elastic bands, in our DFT code, 13 runs (129 to 433 atoms): 2,335 to 10,400 s each on 16 vCPUs (AMD EPYC).", "r²SCAN single point, in our DFT code, 2 runs (129 atoms): 17 to 18 s each on 16 vCPUs (AMD EPYC).", "r²SCAN single point, at the higher cutoff and on the finer mesh, in our DFT code, 3 runs (433 atoms): 148 to 162 s each on 16 vCPUs (AMD EPYC, Intel Xeon).", "relaxations in r²SCAN and then in HSE06, in our DFT code, 2 runs (129 atoms): 183 to 204 s each on 16 vCPUs (AMD EPYC).", "elastic bands in r²SCAN and then in HSE06, with their ends' relaxations, in our DFT code (129 atoms): 1,878 s on 16 vCPUs (AMD EPYC).", "HSE06 single point, in our DFT code (129 atoms): 75 s on 16 vCPUs (AMD EPYC)."]}